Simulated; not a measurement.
{"material": "amorphous Sn₄₄Al₃₀Si₁₄In₁₂ oxide", "nominal_atomic_percent": {"Al": 10.75, "In": 4.3, "O": 64.16, "Si": 5.02, "Sn": 15.77}, "how_its_cells_were_made": "The learned potential PET-MAD-S 1.6 cooled 6 melts of about 100 atoms (starting temperature 3400 to 3700 K) at 75 to 82 K/ps, with its pressure corrected to DFT's, to 45% of their starting temperature, and then to 300 K in a few ps. VASP, in r²SCAN+rVV10 without spin, then relaxed each glass's atoms and volume at 0 K. Springs kept the hot anions from pairing. So fast a quench leaves more disorder than a real glass has, and the composition may really crystallise or unmix.", "cell": "Number 2 of 6. One cell's values scatter about the glass's.", "atoms_in_the_cell": {"Al": 10, "In": 4, "O": 63, "Si": 5, "Sn": 16}, "structure": {"method": "A learned potential's quench, last relaxed in r²SCAN+rVV10 by our DFT code.", "cubic_cell_side_angstrom": 10.649, "positions_angstrom": {"Al": [[6.73, 4.63, 1.58], [9.9, 5.74, 4.87], [4.56, 9.82, 7.03], [4.64, 7.12, 8.8], [8.74, 5.29, 10.34], [2.99, 9.26, 10.33], [1.0, 5.31, 7.02], [1.92, 6.04, 2.13], [10.46, 8.33, 3.19], [4.55, 5.97, 2.65]], "In": [[7.68, 0.81, 7.71], [9.51, 1.3, 4.84], [6.81, 6.55, 4.93], [3.38, 4.23, 10.57]], "O": [[5.24, 9.4, 5.5], [9.45, 8.85, 1.83], [7.36, 8.35, 0.45], [1.82, 3.77, 7.85], [7.08, 3.39, 2.8], [3.96, 8.18, 7.5], [0.64, 4.69, 5.27], [4.24, 5.4, 8.91], [3.27, 0.26, 6.52], [7.29, 8.46, 3.84], [9.71, 1.65, 0.86], [9.43, 6.92, 3.62], [6.2, 3.7, 7.2], [3.4, 3.19, 5.68], [10.1, 4.22, 10.52], [8.12, 5.69, 8.62], [10.51, 2.53, 3.5], [4.53, 7.33, 3.96], [4.46, 8.27, 10.11], [10.55, 6.86, 6.12], [1.3, 7.64, 2.67], [4.96, 9.66, 2.33], [6.37, 7.59, 8.7], [3.96, 2.31, 8.5], [1.03, 6.19, 8.53], [6.39, 6.01, 2.94], [10.02, 6.9, 10.47], [5.31, 6.1, 6.27], [2.75, 5.68, 6.49], [4.69, 0.11, 10.3], [1.68, 8.11, 10.23], [10.55, 9.52, 4.52], [8.96, 8.28, 8.47], [0.77, 9.58, 7.16], [7.86, 7.51, 6.48], [8.89, 2.35, 8.76], [2.57, 10.25, 8.96], [5.94, 10.23, 7.99], [0.87, 1.33, 8.18], [1.81, 5.65, 0.36], [1.6, 2.87, 10.53], [8.07, 5.85, 1.21], [2.32, 2.45, 2.47], [5.18, 1.46, 3.31], [7.46, 3.92, 0.07], [3.49, 7.05, 1.7], [8.32, 5.09, 5.36], [1.11, 1.51, 5.53], [8.79, 10.36, 6.3], [2.82, 10.55, 3.65], [10.62, 10.17, 9.74], [7.54, 0.83, 3.82], [10.08, 4.29, 7.51], [7.96, 10.47, 9.79], [4.96, 4.87, 1.26], [2.65, 10.03, 1.23], [4.27, 2.34, 0.46], [6.37, 1.86, 9.3], [2.34, 8.4, 4.95], [0.72, 4.72, 2.54], [6.84, 1.17, 1.33], [3.06, 5.14, 3.34], [8.21, 2.21, 6.18]], "Si": [[6.71, 1.86, 2.78], [7.8, 7.19, 8.07], [1.03, 10.39, 8.59], [4.83, 1.64, 9.72], [0.98, 6.7, 10.01]], "Sn": [[2.47, 2.02, 7.07], [3.17, 8.67, 2.83], [1.8, 3.6, 4.07], [4.38, 4.44, 7.07], [8.0, 1.98, 10.58], [9.32, 8.93, 10.44], [9.72, 8.63, 6.45], [3.64, 0.98, 2.03], [1.73, 10.25, 5.3], [0.2, 3.12, 9.01], [3.68, 7.22, 5.74], [8.15, 3.98, 7.09], [6.08, 10.05, 3.91], [6.15, 9.46, 9.91], [7.88, 7.49, 2.22], [0.32, 3.02, 1.51]]}}, "density": {"method": "The volume that VASP's r²SCAN+rVV10 gave after the learned potential's quench.", "known_error": "It was 4% from the measured density (root mean square) in 45 oxide glasses and dense films.", "g_per_cm3": 5.19}, "thermal_conductivity": {"method": "Calculated by the harmonic theory of Allen and Feldman, in r²SCAN+rVV10 without spin, by our plane-wave PAW DFT code. That relaxed the cell's atoms again at its volume, to 0.003 eV/Å, and found its force constants by perturbation theory, at 500 eV and Γ. They were interpolated to 4×4×4 wavevectors, with the long-ranged forces of the Born charges. A mode's diffusivity sums its couplings to the others by the heat flux, and we gave that sum's delta function a Gaussian's standard deviation of 1.3 meV, which is four spacings of the lower half of the modes. The modes have Bose–Einstein statistics, and the structure is frozen at every temperature. Anharmonicity, the long free paths of sound waves, any electrons' heat and a film's interfaces are left out.", "known_error": "It usually reads low, and it failed its check on films. For about 55 bulk oxide glasses at room temperature, it gave a median 0.8 of the measured value, and 0.65 to 1.1 for eight in ten. About a quarter of those were measured as diffusivities, which we multiplied by our own heat capacities. For 19 oxide and nitride films the median was 0.8 too, but that range was 0.5 to 1.6, and it predicted the changes between one laboratory's films no better than assuming none. In–Zn and In–Ga–Zn oxides read 0.45 to 0.75, and no oxide of Hf or Zr could be checked. Other temperatures are nearly unchecked, and the cold values can be much lower still, as Si₃N₄'s was at 100 K.", "at_300_k_w_per_m_k": 0.817, "along_x_y_and_z_at_300_k_w_per_m_k": [0.828, 0.792, 0.83], "by_temperature_w_per_m_k": {"100 K": 0.424, "150 K": 0.578, "200 K": 0.686, "250 K": 0.763, "300 K": 0.817, "400 K": 0.885, "500 K": 0.923, "600 K": 0.946}}, "dielectric_response": {"method": "Perturbation theory in r²SCAN+rVV10 by our DFT code, on a shifted 2×2×2 mesh, with the ions' part from the harmonic modes at Γ. One soft mode can dominate that part in a cell.", "known_error": "These weren't themselves checked against measurements. In 356 oxide cells both constants were a median 2% above those of a method in VASP, whose static constant erred by about 25% against measured oxides. That one was 1.6 to 1.8 times too high for five of nine films with much La or Zr, and only 0.4 to 0.6 of the four highest measured constants, those of Nb₂O₅, SrTa₂O₆, LaLuO₃ and a bismuth borate.", "electronic_dielectric_constant": 3.59, "static_dielectric_constant": 12.7, "mean_born_charges_e": {"Al": 2.93, "In": 3.4, "O": -1.95, "Si": 3.27, "Sn": 3.99}}, "run_times": ["r²SCAN+rVV10 relaxation, perturbation theory with a field and Allen–Feldman sums in our DFT code (98 atoms): 458 s on 16 vCPUs (AMD EPYC)."]}